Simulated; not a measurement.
{"material": "K(110) on Al-ended V₂AlC(0001) (211 MAX structure)", "family": "metal films on conducting carbides and nitrides", "design": {"metal": "K(110)", "substrate": "V2AlC(0001):Al"}, "interface": "K(110) on Al-ended V₂AlC(0001) (211 MAX structure)", "metal_structure": "bcc", "model": "A clean film on a clean face, at 0 K. It is strained to a common cell with at least six of its atoms to a layer, and never to a smaller one or a multiple of that, even where the two lattices match, so it usually meets the face at many different sites. The work of adhesion is the work to part them, or twice the metal's surface energy if that is less. The contact angle follows from it by the Young–Dupré equation.", "method": "r²SCAN+rVV10 with PAW at 450 eV, in the DFT code. The learned potential PET-MAD searched for the face's reconstruction and the film's placing, and DFT relaxed the lowest that it found, with the ceramic's lower half held and the film's outer layers rigid. There is no dipole correction. Each material's crystal and surface energy, and an insulator's band edges, were calculated once beforehand, and aren't among this design's timed runs.", "check_against_measurements": {"summary": "The work of adhesion was compared with published wetting, mostly read at second hand (Samsonov 1980, Xiao 1996, Nicholas 1998, Frage 2002, and others). Nearly all is of liquid drops, whose works were divided by 0.78, the median ratio of the liquids' measured tensions to the calculated surface energies. Only six pairs on these crystals were scored, too few for a verdict. Changes between Ag, Cu, Co and Ni on TiN were 0.89 J/m² off, against 1.68 for predicting none. The one change of substrate was 2.7 J/m² off, against a single doubtful angle for Co on ZrN, so the least change is supported only for a change of metal. On TiN and TiC, Ag, Cu, Co and Sn came out 0.5 to 1.2 J/m² too high. Pairs that reacted in the laboratory or were disputed were left out, though some are allowed here, such as Co on TiC. The angle was not scored, and the height is unchecked. Those six are all on the rock salt structure. Two that were found later, Cu on Mo₂C and Ag on Ti₂SnC, were missed by 0.1 and 0.2 J/m². The second was calculated to wet fully, so its value is just twice silver's surface energy. The other structures are unchecked, as are films of Sb, Bi and compounds.", "properties": {"work of adhesion": {"bar": "missed, with an error in a change of 1.30 J/m² where at most 0.45 was allowed, on 4 independent changes where 8 were needed", "least_change_taken_as_resolved": "1.5 J/m²"}}}, "known_limit": "The work to part is the strained film's, while the metal's surface energy is the unstrained one. The contact angle, the cap on the work of adhesion and any interface energy therefore mix the two, and may be biased where the strain changes the film's area by over 5%, as it does in this cell. The size of that bias wasn't calculated.", "warnings": ["This face's ending names its highest atoms, or an ionic crystal's highest cation, which needn't make up its whole outer plane."], "work_of_adhesion_J_per_m2": 0.26, "work_to_part_J_per_m2": 0.85, "work_to_part_before_sides_relax_J_per_m2": 0.86, "work_to_part_by_PET_MAD_J_per_m2": 0.76, "given_back_as_sides_relax_J_per_m2": {"film": 0.0, "ceramic": 0.01}, "contact_angle_degrees": 0, "metal_surface_energy_J_per_m2": 0.13, "ceramic_surface_energy_mean_of_both_faces_J_per_m2": 2.72, "first_layer_above_highest_ceramic_atom_angstrom": 3.15, "first_layer_to_nearest_ceramic_atom": {"K–Al": {"least_angstrom": 3.31, "mean_angstrom": 3.46, "film_atoms": 6, "film_atoms_near_the_least": 6, "near_means_within_angstrom": 0.35}, "K–V": {"least_angstrom": 5.37, "mean_angstrom": 5.47, "film_atoms": 6, "film_atoms_near_the_least": 6, "near_means_within_angstrom": 0.35}, "K–C": {"least_angstrom": 6.46, "mean_angstrom": 6.58, "film_atoms": 6, "film_atoms_near_the_least": 6, "near_means_within_angstrom": 0.35}}, "in_the_top_angstrom_of_a_cell_of_the_bare_face": "1 Al", "area_angstrom2": 107.7, "film_principal_strains": [-0.0397, -0.0591], "angle_as_laid_between_film_shortest_in_plane_bond_and_face_shortest_repeat_degrees": 0.0, "k_mesh": [3, 2, 1], "crystals": ["V₂AlC is indexed in P63/mmc, with a = 2.880 Å, c = 13.098 Å, as DFT relaxed it. It started from the Materials Project's entry mp-1025497, which PET-MAD relaxed first."], "structure_relaxed_by_PET_MAD": {"cell_angstrom": [[-4.32, 7.482, 0.0], [-8.64, -9.977, 0.0], [0.0, 0.0, 36.501]], "elements": ["Al", "Al", "Al", "Al", "Al", "Al", "Al", "Al", "Al", "Al", "Al", "Al", "Al", "Al", "Al", "V", "V", "V", "V", "V", "V", "V", "V", "V", "V", "V", "V", "V", "V", "V", "C", "C", "C", "C", "C", "C", "C", "C", "C", "C", "C", "C", "C", "C", "C", "V", "V", "V", "V", "V", "V", "V", "V", "V", "V", "V", "V", "V", "V", "V", "Al", "Al", "Al", "Al", "Al", "Al", "Al", "Al", "Al", "Al", "Al", "Al", "Al", "Al", "Al", "V", "V", "V", "V", "V", "V", "V", "V", "V", "V", "V", "V", "V", "V", "V", "C", "C", "C", "C", "C", "C", "C", "C", "C", "C", "C", "C", "C", "C", "C", "V", "V", "V", "V", "V", "V", "V", "V", "V", "V", "V", "V", "V", "V", "V", "K", "K", "K", "K", "K", "K", "K", "K", "K", "K", "K", "K", "K", "K", "K", "K", "K", "K", "K", "K", "K", "K", "K", "K"], "positions_angstrom": [[-10.101, -4.127, 16.49], [-8.625, -1.675, 16.504], [-7.206, 0.798, 16.475], [-5.744, 3.337, 16.5], [-8.647, -6.678, 16.5], [-7.179, -4.131, 16.456], [-5.774, -1.672, 16.38], [-4.347, 0.824, 16.512], [-2.879, 3.366, 16.491], [-11.552, -1.682, 16.458], [-5.759, -6.618, 16.516], [-4.336, -4.123, 16.467], [-2.884, -1.656, 16.54], [-1.428, 0.805, 16.474], [-4.31, 5.83, 16.381], [-8.641, -3.325, 14.287], [-7.209, -0.833, 14.275], [-5.76, 1.661, 14.295], [-4.318, 4.149, 14.28], [-7.199, -5.822, 14.296], [-5.759, -3.332, 14.267], [-4.31, -0.83, 14.287], [-2.882, 1.663, 14.309], [-10.078, -5.818, 14.293], [-10.078, -0.832, 14.306], [-8.641, 1.663, 14.297], [-2.877, -3.322, 14.291], [-1.451, -0.834, 14.28], [-8.643, -8.316, 14.284], [-11.513, -3.324, 14.268], [-10.079, -2.491, 13.155], [-8.646, 0.001, 13.161], [-7.201, 2.494, 13.166], [-5.761, 4.986, 13.155], [-8.64, -4.99, 13.162], [-7.203, -2.496, 13.149], [-5.761, -0.001, 13.16], [-4.321, 2.49, 13.163], [-2.88, 4.985, 13.153], [-7.2, -7.484, 13.166], [-5.762, -4.994, 13.155], [-4.319, -2.494, 13.154], [-2.883, 0.004, 13.158], [-1.444, 2.494, 13.165], [-0.004, -0.001, 13.152], [-10.078, -4.162, 12.024], [-8.645, -1.663, 12.024], [-7.202, 0.831, 12.029], [-5.762, 3.32, 12.028], [-8.641, -6.654, 12.031], [-7.204, -4.164, 12.024], [-5.76, -1.663, 12.023], [-4.321, 0.831, 12.029], [-2.88, 3.318, 12.029], [-11.52, -1.661, 12.026], [-5.762, -6.656, 12.03], [-4.317, -4.163, 12.026], [-2.882, -1.666, 12.023], [-1.445, 0.832, 12.027], [-4.322, 5.816, 12.023], [-8.64, -3.325, 9.853], [-7.2, -0.831, 9.853], [-5.76, 1.663, 9.853], [-4.32, 4.157, 9.853], [-7.2, -5.82, 9.853], [-5.76, -3.325, 9.853], [-4.32, -0.831, 9.853], [-2.88, 1.663, 9.853], [-10.08, -5.82, 9.853], [-10.08, -0.831, 9.853], [-8.64, 1.663, 9.853], [-2.88, -3.325, 9.853], [-1.44, -0.831, 9.853], [-8.64, -8.314, 9.853], [-11.52, -3.325, 9.853], [-10.082, -4.155, 7.694], [-8.642, -1.661, 7.694], [-7.202, 0.833, 7.694], [-5.762, 3.327, 7.694], [-8.642, -6.65, 7.694], [-7.202, -4.155, 7.694], [-5.762, -1.661, 7.694], [-4.322, 0.833, 7.694], [-2.882, 3.327, 7.694], [-11.522, -1.661, 7.694], [-5.762, -6.65, 7.694], [-4.322, -4.155, 7.694], [-2.882, -1.661, 7.694], [-1.442, 0.833, 7.694], [-4.322, 5.821, 7.694], [-10.082, -2.492, 6.545], [-8.642, 0.002, 6.545], [-7.202, 2.496, 6.545], [-5.762, 4.99, 6.545], [-8.642, -4.986, 6.545], [-7.202, -2.492, 6.545], [-5.762, 0.002, 6.545], [-4.322, 2.496, 6.545], [-2.882, 4.99, 6.545], [-7.202, -7.48, 6.545], [-5.762, -4.986, 6.545], [-4.322, -2.492, 6.545], [-2.882, 0.002, 6.545], [-1.442, 2.496, 6.545], [-0.002, 0.002, 6.545], [-8.642, -3.323, 5.5], [-7.202, -0.829, 5.5], [-5.762, 1.665, 5.5], [-4.322, 4.159, 5.5], [-7.202, -5.817, 5.5], [-5.762, -3.323, 5.5], [-4.322, -0.829, 5.5], [-2.882, 1.665, 5.5], [-10.082, -5.817, 5.5], [-10.082, -0.829, 5.5], [-8.642, 1.665, 5.5], [-2.882, -3.323, 5.5], [-1.442, -0.829, 5.5], [-8.642, -8.311, 5.5], [-11.522, -3.323, 5.5], [-10.351, -0.955, 19.576], [-7.43, 2.369, 19.541], [-13.252, -4.336, 19.547], [-12.767, 2.597, 19.55], [-9.844, 5.928, 19.547], [-15.625, -0.769, 19.572], [-13.007, -0.798, 23.363], [-10.108, 2.473, 23.324], [-7.232, 5.826, 23.318], [-10.853, -4.54, 23.428], [-7.956, -1.275, 23.425], [-5.076, 2.087, 23.423], [-10.495, -1.064, 27.252], [-7.615, 2.261, 27.252], [-13.375, -4.39, 27.252], [-12.655, 2.677, 27.252], [-9.775, 6.002, 27.252], [-15.535, -0.649, 27.252], [-13.015, -0.857, 31.001], [-10.135, 2.469, 31.001], [-7.255, 5.794, 31.001], [-10.855, -4.598, 31.001], [-7.975, -1.272, 31.001], [-5.095, 2.053, 31.001]]}, "structure_relaxed_by_DFT": {"cell_angstrom": [[-4.32, 7.482, 0.0], [-8.64, -9.977, 0.0], [0.0, 0.0, 36.501]], "elements": ["Al", "Al", "Al", "Al", "Al", "Al", "Al", "Al", "Al", "Al", "Al", "Al", "Al", "Al", "Al", "V", "V", "V", "V", "V", "V", "V", "V", "V", "V", "V", "V", "V", "V", "V", "C", "C", "C", "C", "C", "C", "C", "C", "C", "C", "C", "C", "C", "C", "C", "V", "V", "V", "V", "V", "V", "V", "V", "V", "V", "V", "V", "V", "V", "V", "Al", "Al", "Al", "Al", "Al", "Al", "Al", "Al", "Al", "Al", "Al", "Al", "Al", "Al", "Al", "V", "V", "V", "V", "V", "V", "V", "V", "V", "V", "V", "V", "V", "V", "V", "C", "C", "C", "C", "C", "C", "C", "C", "C", "C", "C", "C", "C", "C", "C", "V", "V", "V", "V", "V", "V", "V", "V", "V", "V", "V", "V", "V", "V", "V", "K", "K", "K", "K", "K", "K", "K", "K", "K", "K", "K", "K", "K", "K", "K", "K", "K", "K", "K", "K", "K", "K", "K", "K"], "positions_angstrom": [[-10.103, -4.125, 16.408], [-8.627, -1.677, 16.43], [-7.206, 0.785, 16.395], [-5.741, 3.332, 16.421], [-8.645, -6.686, 16.419], [-7.178, -4.136, 16.366], [-5.774, -1.678, 16.303], [-4.338, 0.818, 16.442], [-2.885, 3.357, 16.416], [-11.548, -1.689, 16.374], [-5.758, -6.631, 16.448], [-4.34, -4.122, 16.386], [-2.883, -1.65, 16.448], [-1.432, 0.801, 16.398], [-4.314, 5.821, 16.298], [-8.644, -3.322, 14.24], [-7.208, -0.833, 14.235], [-5.76, 1.663, 14.258], [-4.323, 4.151, 14.235], [-7.201, -5.822, 14.253], [-5.762, -3.329, 14.221], [-4.316, -0.83, 14.243], [-2.886, 1.662, 14.261], [-10.084, -5.817, 14.252], [-10.08, -0.83, 14.259], [-8.647, 1.663, 14.254], [-2.881, -3.32, 14.249], [-1.45, -0.832, 14.234], [-8.644, -8.315, 14.246], [-11.518, -3.325, 14.225], [-10.08, -2.489, 13.115], [-8.646, 0.002, 13.122], [-7.202, 2.494, 13.132], [-5.762, 4.986, 13.115], [-8.641, -4.99, 13.125], [-7.204, -2.495, 13.111], [-5.762, 0.0, 13.124], [-4.322, 2.488, 13.123], [-2.881, 4.984, 13.115], [-7.201, -7.484, 13.127], [-5.763, -4.995, 13.118], [-4.319, -2.493, 13.115], [-2.883, 0.005, 13.117], [-1.445, 2.494, 13.129], [-0.005, -0.0, 13.116], [-10.08, -4.16, 11.992], [-8.643, -1.661, 11.991], [-7.202, 0.833, 11.998], [-5.764, 3.32, 11.996], [-8.643, -6.653, 11.999], [-7.204, -4.162, 11.992], [-5.761, -1.662, 11.99], [-4.324, 0.831, 11.996], [-2.881, 3.32, 11.996], [-11.522, -1.661, 11.993], [-5.764, -6.654, 11.996], [-4.319, -4.162, 11.995], [-2.882, -1.664, 11.99], [-1.443, 0.834, 11.994], [-4.322, 5.817, 11.989], [-8.64, -3.325, 9.853], [-7.2, -0.831, 9.853], [-5.76, 1.663, 9.853], [-4.32, 4.157, 9.853], [-7.2, -5.82, 9.853], [-5.76, -3.325, 9.853], [-4.32, -0.831, 9.853], [-2.88, 1.663, 9.853], [-10.08, -5.82, 9.853], [-10.08, -0.831, 9.853], [-8.64, 1.663, 9.853], [-2.88, -3.325, 9.853], [-1.44, -0.831, 9.853], [-8.64, -8.314, 9.853], [-11.52, -3.325, 9.853], [-10.082, -4.155, 7.694], [-8.642, -1.661, 7.694], [-7.202, 0.833, 7.694], [-5.762, 3.327, 7.694], [-8.642, -6.65, 7.694], [-7.202, -4.155, 7.694], [-5.762, -1.661, 7.694], [-4.322, 0.833, 7.694], [-2.882, 3.327, 7.694], [-11.522, -1.661, 7.694], [-5.762, -6.65, 7.694], [-4.322, -4.155, 7.694], [-2.882, -1.661, 7.694], [-1.442, 0.833, 7.694], [-4.322, 5.821, 7.694], [-10.082, -2.492, 6.545], [-8.642, 0.002, 6.545], [-7.202, 2.496, 6.545], [-5.762, 4.99, 6.545], [-8.642, -4.986, 6.545], [-7.202, -2.492, 6.545], [-5.762, 0.002, 6.545], [-4.322, 2.496, 6.545], [-2.882, 4.99, 6.545], [-7.202, -7.48, 6.545], [-5.762, -4.986, 6.545], [-4.322, -2.492, 6.545], [-2.882, 0.002, 6.545], [-1.442, 2.496, 6.545], [-0.002, 0.002, 6.545], [-8.642, -3.323, 5.5], [-7.202, -0.829, 5.5], [-5.762, 1.665, 5.5], [-4.322, 4.159, 5.5], [-7.202, -5.817, 5.5], [-5.762, -3.323, 5.5], [-4.322, -0.829, 5.5], [-2.882, 1.665, 5.5], [-10.082, -5.817, 5.5], [-10.082, -0.829, 5.5], [-8.642, 1.665, 5.5], [-2.882, -3.323, 5.5], [-1.442, -0.829, 5.5], [-8.642, -8.311, 5.5], [-11.522, -3.323, 5.5], [-10.413, -1.005, 19.613], [-7.514, 2.297, 19.591], [-13.32, -4.385, 19.588], [-12.709, 2.635, 19.582], [-9.776, 5.962, 19.593], [-15.561, -0.716, 19.619], [-13.006, -0.822, 23.457], [-10.114, 2.484, 23.435], [-7.24, 5.828, 23.444], [-10.852, -4.561, 23.459], [-7.946, -1.26, 23.463], [-5.088, 2.08, 23.467], [-10.493, -1.063, 27.29], [-7.613, 2.262, 27.29], [-13.373, -4.389, 27.29], [-12.653, 2.678, 27.29], [-9.773, 6.003, 27.29], [-15.533, -0.648, 27.29], [-13.013, -0.856, 31.038], [-10.133, 2.47, 31.038], [-7.253, 5.796, 31.038], [-10.853, -4.597, 31.038], [-7.973, -1.271, 31.038], [-5.093, 2.054, 31.038]]}, "work_of_adhesion_is_capped": "The calculated work to part is larger than the metal's own work of cohesion, so the work of adhesion is the latter. The work to part is the interface's, and a margin of under about 0.1 J/m² doesn't settle which would break first.", "run_times": ["search of a film's placings with PET-MAD (144 atoms): 59 s on 16 vCPUs (AMD EPYC).", "r²SCAN+rVV10 relaxation of a slab, 5 runs (24 to 144 atoms): 20 to 854 s each on 16 vCPUs (AMD EPYC, Intel Xeon)."]}